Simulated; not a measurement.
{"material": "amorphous Si₇₅Mg₂₅ oxide", "nominal_atomic_percent": {"Mg": 9.09, "O": 63.64, "Si": 27.27}, "how_its_cells_were_made": "The learned potential PET-MAD-S 1.6 cooled 6 melts of about 99 atoms (starting temperature 3600 to 4400 K) at 79 to 96 K/ps, with its pressure corrected to DFT's, to 45% of their starting temperature, and then to 300 K in a few ps. VASP, in r²SCAN+rVV10 without spin, then relaxed each glass's atoms and volume at 0 K. Springs kept the hot anions from pairing. So fast a quench leaves more disorder than a real glass has, and the composition may really crystallise or unmix.", "cell": "Number 3 of 6. One cell's values scatter about the glass's.", "atoms_in_the_cell": {"Mg": 9, "O": 63, "Si": 27}, "structure": {"method": "A learned potential's quench, last relaxed in r²SCAN+rVV10 by our DFT code.", "cubic_cell_side_angstrom": 10.989, "positions_angstrom": {"Mg": [[1.25, 5.87, 5.87], [9.76, 3.43, 6.96], [7.53, 2.63, 2.89], [0.3, 0.62, 5.29], [4.21, 9.4, 2.43], [8.06, 0.61, 0.77], [7.44, 4.76, 5.0], [0.82, 3.73, 9.94], [2.21, 9.47, 4.47]], "O": [[8.28, 8.62, 9.03], [9.37, 9.88, 0.21], [4.17, 6.52, 8.59], [9.96, 3.54, 10.36], [4.17, 9.68, 4.32], [1.93, 5.42, 3.05], [9.05, 1.51, 7.86], [4.59, 8.68, 0.67], [0.51, 3.44, 7.98], [8.73, 3.78, 3.88], [2.77, 2.32, 6.78], [8.6, 9.22, 4.51], [7.86, 4.15, 6.92], [5.97, 6.65, 1.82], [7.39, 3.89, 9.56], [2.88, 4.62, 9.24], [5.68, 9.01, 8.79], [4.29, 5.56, 4.12], [7.77, 6.61, 4.75], [7.82, 0.39, 2.78], [10.83, 5.66, 1.49], [0.62, 0.94, 7.31], [2.73, 0.06, 0.09], [9.62, 7.26, 10.81], [7.97, 2.56, 0.96], [10.71, 4.72, 5.44], [3.92, 6.02, 0.29], [8.63, 7.13, 2.22], [6.5, 2.11, 7.91], [4.46, 10.05, 6.81], [2.19, 7.33, 4.77], [2.97, 9.19, 8.79], [9.8, 7.71, 6.19], [3.91, 2.39, 10.94], [6.52, 10.6, 4.96], [7.25, 8.24, 6.67], [7.57, 0.61, 9.95], [7.3, 8.43, 0.45], [6.09, 3.62, 3.95], [4.35, 0.39, 9.08], [10.01, 10.0, 7.58], [0.7, 9.25, 10.14], [5.3, 4.34, 7.74], [3.36, 3.17, 4.41], [1.77, 3.9, 0.88], [10.63, 0.59, 9.7], [2.33, 10.02, 2.51], [2.08, 1.9, 9.28], [3.56, 7.42, 2.52], [2.1, 0.75, 4.76], [0.86, 8.1, 7.7], [0.21, 3.49, 3.02], [7.26, 10.64, 7.55], [1.88, 7.01, 9.89], [2.86, 5.17, 6.62], [2.47, 1.7, 2.04], [0.53, 9.66, 5.49], [10.29, 2.23, 5.26], [8.32, 5.1, 0.69], [4.21, 3.78, 2.1], [6.63, 8.99, 2.86], [4.64, 1.18, 5.33], [0.39, 0.17, 1.16]], "Si": [[4.55, 7.19, 1.21], [4.96, 10.59, 5.37], [8.31, 7.88, 5.48], [3.0, 6.46, 3.7], [3.33, 1.15, 10.05], [7.11, 9.1, 8.01], [4.55, 4.01, 3.7], [8.44, 3.69, 10.84], [10.25, 3.58, 4.37], [1.99, 0.22, 1.54], [7.46, 10.12, 3.75], [4.38, 9.88, 8.4], [0.89, 4.63, 2.13], [7.15, 7.75, 1.93], [3.14, 2.96, 1.26], [3.17, 1.83, 5.27], [6.78, 3.7, 8.06], [10.27, 0.49, 8.14], [1.62, 8.41, 9.12], [10.85, 10.44, 10.81], [3.85, 5.07, 7.82], [8.63, 8.52, 10.57], [3.23, 6.12, 9.84], [10.81, 8.87, 6.69], [1.54, 2.24, 7.77], [9.37, 6.23, 1.07], [7.51, 0.98, 8.43]]}}, "density": {"method": "The volume that VASP's r²SCAN+rVV10 gave after the learned potential's quench.", "known_error": "It was 4% from the measured density (root mean square) in 45 oxide glasses and dense films.", "g_per_cm3": 2.48}, "thermal_conductivity": {"method": "Calculated by the harmonic theory of Allen and Feldman, in r²SCAN+rVV10 without spin, by our plane-wave PAW DFT code. That relaxed the cell's atoms again at its volume, to 0.003 eV/Å, and found its force constants by perturbation theory, at 500 eV and Γ. They were interpolated to 4×4×4 wavevectors, with the long-ranged forces of the Born charges. A mode's diffusivity sums its couplings to the others by the heat flux, and we gave that sum's delta function a Gaussian's standard deviation of 1.5 meV, which is four spacings of the lower half of the modes. The modes have Bose–Einstein statistics, and the structure is frozen at every temperature. Anharmonicity, the long free paths of sound waves, any electrons' heat and a film's interfaces are left out.", "known_error": "It usually reads low, and it failed its check on films. For about 55 bulk oxide glasses at room temperature, it gave a median 0.8 of the measured value, and 0.65 to 1.1 for eight in ten. About a quarter of those were measured as diffusivities, which we multiplied by our own heat capacities. For 19 oxide and nitride films the median was 0.8 too, but that range was 0.5 to 1.6, and it predicted the changes between one laboratory's films no better than assuming none. In–Zn and In–Ga–Zn oxides read 0.45 to 0.75, and no oxide of Hf or Zr could be checked. Other temperatures are nearly unchecked, and the cold values can be much lower still, as Si₃N₄'s was at 100 K.", "at_300_k_w_per_m_k": 0.913, "along_x_y_and_z_at_300_k_w_per_m_k": [0.999, 0.756, 0.983], "by_temperature_w_per_m_k": {"100 K": 0.447, "150 K": 0.629, "200 K": 0.755, "250 K": 0.845, "300 K": 0.913, "400 K": 1.01, "500 K": 1.07, "600 K": 1.1}}, "dielectric_response": {"method": "Perturbation theory in r²SCAN+rVV10 by our DFT code, on a shifted 2×2×2 mesh, with the ions' part from the harmonic modes at Γ. One soft mode can dominate that part in a cell.", "known_error": "These weren't themselves checked against measurements. In 356 oxide cells both constants were a median 2% above those of a method in VASP, whose static constant erred by about 25% against measured oxides. That one was 1.6 to 1.8 times too high for five of nine films with much La or Zr, and only 0.4 to 0.6 of the four highest measured constants, those of Nb₂O₅, SrTa₂O₆, LaLuO₃ and a bismuth borate.", "electronic_dielectric_constant": 2.35, "static_dielectric_constant": 5.21, "mean_born_charges_e": {"Mg": 2.02, "O": -1.63, "Si": 3.14}}, "run_times": ["r²SCAN+rVV10 relaxation, perturbation theory with a field and Allen–Feldman sums in our DFT code (99 atoms): 410 s on 16 vCPUs (AMD EPYC)."]}